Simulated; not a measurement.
{"formula": "Mg5AgIn8", "space_group": "I-4", "property": "orbital make-up of the electronic states", "method": {"name": "r²SCAN, with Löwdin's projections of the states", "program": "our DFT code", "known_error": "In our tests on 61 crystals, our DFT code and VASP agreed within 0.05 eV on a centre and 1 point on a share nine times in ten, but another choice of orbitals often changes a share by 10 to 60% of itself, and typically moves a centre by 0.1 eV, or by 0.3 for an early metal's d and 0.7 for a metal's p."}, "notes": ["Our DFT code projects the states on free atoms' orbitals, made orthogonal by Löwdin's method, and our own script averages over energy, so counts and shares are approximate.", "A shell's centre is the mean energy of the middle 80% of its filled states, over all its element's atoms, and its marks are the means around their 10% and 90% points. Its count includes its share of the bonds, so a formally empty shell has one too.", "Energies are from the Fermi level, and states are counted down to −12 eV, or −17 for In 5s and In 5p. A shell may have gaps between its marks, so its centre is a mean and needn't be a level. Weight in a distant band can pull a mark far out, and the centre too.", "Densities of states are of both spins, and are converged to about 5%, except beside narrow peaks and in dips. Those at the Fermi level are averaged over about 0.1 eV, so beside a steep edge they take in its tail.", "The rest of the states lies in shells that aren't named, such as most elements' outer s, or in no orbital, as between the atoms. Most metals' empty p shells aren't projected on, so their neighbours' counts and shares take in part of that weight.", "These states are calculated without spin–orbit coupling, which would split In 5p."], "values": {"filled_shells": {"Ag 4d": {"electrons_per_atom": 9.8, "centre_eV": -5.37, "lower_mark_eV": -6.0, "upper_mark_eV": -4.4}, "In 5s": {"electrons_per_atom": 1.4, "centre_eV": -5.34, "lower_mark_eV": -8.2, "upper_mark_eV": -1.4}, "In 5p": {"electrons_per_atom": 2.4, "centre_eV": -3.0, "lower_mark_eV": -6.9, "upper_mark_eV": -0.6}}, "states_at_the_fermi_level_per_eV_per_atom": 0.34, "mean_states_per_eV_per_atom_in_ranges_from_the_fermi_level": {"−1.5 to 0 eV": 0.36, "−0.3 to 0 eV": 0.36, "0 to 0.3 eV": 0.4, "0 to 1.5 eV": 0.41}, "shares_at_the_fermi_level_percent": {"In 5p": 59, "In 5s": 22, "Ag 4d": 1, "the rest": 18}, "states_at_the_fermi_level_per_eV_per_atom_of_its_element": {"Ag 4d": 0.04, "In 5s": 0.13, "In 5p": 0.35}}, "structure": {"cell": {"a": 8.789, "c": 8.682}, "sites": [["Mg", "2a", 0, 0, 0], ["Mg", "8g", 0.1149, 0.3076, 0.6592], ["Ag", "2c", 0, 0.5, 0.25], ["In", "8g", 0.0625, 0.167, 0.324], ["In", "8g", 0.1144, 0.3236, 1.0006]], "relaxed_in": "r²SCAN", "starting_structure": "a calculated one from the Alexandria database"}, "ground_state": {"method": "r²SCAN", "program": "our DFT code", "energy_above_hull_meV_per_atom": 75, "magnetic_order": "none"}, "notes_on_the_results": {"notes": ["Within 1.5 eV of the Fermi level the density of states, per eV and atom and averaged over about 0.1 eV, is highest (0.47) at +1.35 eV. Within 1.5 eV of the Fermi level it is lowest (0.30) at +0.35 eV."]}, "run_times": {"this_property": ["Our DFT code, r²SCAN single point with density of states (14 atoms, 6×6×6 k-mesh, 11×11×11 k-mesh for the density of states): 1.9 min on 16 vCPUs (Intel Xeon)."]}}